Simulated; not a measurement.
{"formula": "Sr2Ca6La", "space_group": "P-6m2", "property": "magnetic ground state among collinear orders", "method": {"name": "r²SCAN", "program": "dft", "known_error": "On metals with no moment on V to Ni or in an f shell in our tests, it told rightly whether a magnet has a net moment or is an antiferromagnet in 4 of 7, gave moments to 7 of 18 that have no magnetic order, and made weak magnets' moments several times too large. Its competing phases and elements may have used any of our builds. Put on one zero, their energies agreed within 0.13 meV per atom in nine of ten, but about one magnetic run in fifty ended in another state."}, "notes": ["The moments are spins alone, and a site's is that within a sphere whose radius is about 0.4 of its atom's shortest bond.", "A label such as Ca1 counts that element's sites, in the structure's order.", "r²SCAN can give a metal moments that are too large, or that the real one lacks, and can choose the wrong order."], "caution": "Some of these results are doubtful; see the notes after them.", "values": {"magnetic_order": "antiferromagnetic", "kind_of_order_is_decided_in_this_method": true, "net_moment_μB_per_formula_unit": 0.0, "site_moments_μB": {"Sr": [0.09, -0.09, 0.02, -0.02], "Ca1": [0.06, -0.06, 0.03, -0.03], "Ca2": [0.11, -0.11, 0.01, -0.01], "Ca3": [0.06, -0.06, 0.0], "La": [0.19, -0.19]}}, "structure": {"cell": {"a": 3.981, "c": 30.014}, "sites": [["Sr", "2g", 0, 0, 0.326], ["Ca", "2g", 0, 0, 0.1049], ["Ca", "2h", "1/3", "2/3", 0.2123], ["Ca", "2h", "1/3", "2/3", 0.4381], ["La", "1c", "1/3", "2/3", 0]], "relaxed_in": "r²SCAN", "starting_structure": "a calculated one from the Alexandria database"}, "ground_state": {"method": "r²SCAN", "program": "dft", "energy_above_hull_meV_per_atom": 54}, "notes_on_the_results": {"notes": ["By their coarse meshes of k-points, the list's energies can be several meV off.", "This is the lowest state found from seven collinear starts. The list's distances and energies, per La, are from rougher runs with fewer k-points, on the structure relaxed from parallel spins. With the two compared states relaxed and with the full k-points, this state lies 7.1 meV per La below parallel spins. The list leaves out further states, from +149 up.", "In its magnetic order, a distortion shifts atoms by up to 0.08 Å, which is averaged out in the structure that is given."]}}